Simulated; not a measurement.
{"formula": "ZnGeN2", "space_group": "Pna2_1", "property": "point defect", "of": {"defect": "O on N's site", "site": ["N", "4a", 0.0979, 0.1403, 0.393]}, "method": {"name": "HSE06 supercell at one k-point, with the atoms held where r²SCAN left them after a search in PBEsol, and corrected for its size", "program": "VASP 6.6.1, with our DFT code for the band gap and the permittivities, and pydefect 0.10.1 for the correction", "known_error": "Twenty donors' levels were 0.13 eV from measured ones on average, but the eight deeper than 0.1 eV were 0.3 off and the worst 1.2."}, "notes": ["A DX centre isn't ruled out, since the search has missed that deep state of charge −1 in other such donors. Only the nearest neighbours are listed, so longer bonds may be left out.", "The remaining notes are on the crystal's structure and ground state.", "The gap in r²SCAN is typically 20 to 30% too narrow, by our tests."], "caution": "Some of these results are doubtful; see the notes after them.", "values": {"host_band_gap_eV": 3.25, "stable_charges": [1, 0], "transition_levels": [{"charges": "+1/0", "above_valence_band_eV": 3.22, "below_conduction_band_eV": 0.03, "kind": "shallow donor"}]}, "structure": {"cell": {"a": 5.447, "b": 6.425, "c": 5.187}, "sites": [["Zn", "4a", 0.0837, 0.1245, 0], ["Ge", "4a", 0.0766, 0.6254, 0.0009], ["N", "4a", 0.0661, 0.61, 0.3596], ["N", "4a", 0.0979, 0.1403, 0.393]], "relaxed_in": "r²SCAN", "starting_structure": "a measured one from the Crystallography Open Database"}, "ground_state": {"method": "r²SCAN", "program": "our DFT code", "energy_above_hull_meV_per_atom": 0, "magnetic_order": "none"}, "notes_on_the_results": {"notes": ["Charges from +1 to −1 were calculated, in a supercell of 64 atoms whose images lie 9.9 Å apart. There, at one k-point, VASP relaxed eleven defect structures with PBEsol, and then, with r²SCAN, the best at each charge that the defect held. A relaxation stops, often at its first step in the second functional, once it is predicted to gain under 4 meV more in the first or 8 meV in the second, and that gain is counted. One that runs out of steps may have up to 50 meV left. The size correction (after Kumagai and Oba) uses a static permittivity of 9.6 to 10.5 by axis. Of two sites it is on the one that is lowest at a charge of +1, by 0.01 eV in PBEsol. Its other charges were started only there, and on another site its levels may differ.", "VASP then ran HSE06 on three of the defect's structures and on the perfect cell, with the atoms held. Those are the states that were stable in r²SCAN or might become so, and the hybrid hasn't tested any other charge. The valence-band top is the perfect cell's highest level, moved by r²SCAN's step from its k-point to the true top, and the gap of 3.3 eV is HSE06's by our DFT code.", "As the Fermi level rises through the gap, the defect's charge goes from +1 to 0. (+1/0) is shallow: no deeper state of its electron was found, and a hydrogen-like model with a calculated band mass of 0.21 free-electron masses binds it by roughly 0.028 eV. No negative state was found to be stable in the gap (though the crossing (+1/−1) lies only 0.31 eV inside the conduction band).", "Counting from the valence-band top, the study from r²SCAN's energies, in the same gap, has (+1/0) shallow, about 0.028 eV from its own band's edge by a hydrogen-like model.", "At a charge of +1, it has 2 Ge at 1.91 Å and 2 Zn at 2.20 Å, where N had 2 Ge at 1.86 Å and 2 Zn at 2.04 Å.", "A shallow level's depth isn't the hybrid's own, since the model takes its mass and permittivity from the study in r²SCAN. HSE06 often makes so wide a gap too narrow, by a few tenths of an eV or, in the widest, by over 2 eV, so levels may lie further from one edge or both than is given, and one just inside the true gap may be missed."]}, "run_times": {"this_property": ["Our DFT code, r²SCAN single point (16 atoms, 54 k-points): 8 s on 4 vCPUs (AMD EPYC).", "Our DFT code, HSE06 single point (16 atoms, 54 k-points): 57 s on 16 vCPUs (Intel Xeon).", "Our DFT code, r²SCAN single point with band energies (16 atoms, 108 k-points, bands at 4 k-points): 30 s on 4 vCPUs (Intel Xeon).", "Our DFT code, r²SCAN DFPT Γ-point phonons, permittivity and Born charges with their ground state (16 atoms, 96 k-points, 800-point k-mesh for the field's response in a reduced basis): 14 min on 16 vCPUs (AMD EPYC).", "pydefect, finite-size charge corrections, 16 runs: 2 to 4 s each on 4 vCPUs (AMD EPYC), summing to 41 s.", "Its runs, timed or not, include those on the perfect crystal, and the semilocal search for the defect's structures."]}}